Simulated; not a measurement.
{"formula": "Nb3Au2", "space_group": "I4/mmm", "property": "core-level binding energy in X-ray photoemission", "of": {"line": "Au 4f7/2"}, "method": {"name": "HSE06 without the valence electrons' spin–orbit coupling, with a core electron lifted to the Fermi level on one atom in a supercell of 45 atoms, and the valence electrons relaxed (ΔSCF)", "program": "dft", "known_error": "In our tests without moments, this calculation in HSE06 put 15 measured lines of elements past Ti too low by 0.4 to 2.8 eV, so only differences between one element's crystals should be set against measurements."}, "notes": ["The energies are the calculation's own, with no measured line to set their scale. In the supercell, the DFT code's search for a lower state of the electrons was off. Satellites, vibrations and surfaces are left out."], "structure": {"cell": {"a": 3.403, "c": 15.275}, "sites": [["Nb", "2a", 0, 0, 0], ["Nb", "4e", 0, 0, 0.3999], ["Au", "4e", 0, 0, 0.1995]], "relaxed_in": "r²SCAN", "starting_structure": "a measured one from the Crystallography Open Database"}, "values": {"binding_energy_from_the_fermi_level_eV": 83.54, "counted_from": "the Fermi level"}, "ground_state": {"method": "r²SCAN", "program": "dft", "energy_above_hull_meV_per_atom": 0, "magnetic_order": "none"}, "notes_on_the_results": {"notes": ["The same calculation in plain r²SCAN gives 84.74 eV. Part of that difference is the core's own, and alike in all of the element's crystals."]}, "run_times": {"this_property": ["HSE06 single point (5 atoms, 243 k-points): 19 s on 16 vCPUs (AMD EPYC).", "HSE06 ΔSCF core-level binding energy from a ground state and a spin-polarised core-hole run (45 atoms, 3×3×3 k-mesh): 27 min on 32 vCPUs (AMD EPYC).", "r²SCAN single point (5 atoms, 243 k-points): 2 s on 4 vCPUs (AMD EPYC).", "r²SCAN ΔSCF core-level binding energy from a ground state and a spin-polarised core-hole run (45 atoms, 3×3×3 k-mesh): 65 s on 16 vCPUs (AMD EPYC).", "Together these used 15 vCPU-hours."]}}